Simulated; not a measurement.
{"formula": "MgV2Pt9", "space_group": "P4/mmm", "property": "Bader charges", "method": {"name": "r²SCAN, with Bader's analysis of the density", "program": "our DFT code", "known_error": "In our tests on over 100 crystals, our DFT code's and VASP's mean charges of an element differed by 0.01 e in the median, and by about 0.3 e at most, in perchlorates, where our DFT code's match a calculation with all the electrons."}, "notes": ["Sites are numbered by element in the order of the structure's list, and are given only where an element's atoms differ by 0.05 e or more.", "A Bader charge is not an oxidation state: in a salt it's usually smaller, and in an alloy it also counts how the atoms share the space.", "Our own script averages the atoms' charges, and gives any maximum of the density on a bond between two like atoms of a non-metal or metalloid to those atoms.", "Electrons between the atoms, as in an electride, count as an atom's unless the density has a maximum there.", "The values leave out spin–orbit coupling.", "The remaining notes are on the crystal's structure and ground state.", "r²SCAN can give a metal moments that are too large, or that the real one lacks, and can choose the wrong order."], "values": {"mean_charges_e": {"Mg": 1.65, "V": 1.43, "Pt": -0.5}, "charges_of_unlike_sites_e": {"Pt1": -0.63, "Pt2": -0.45, "Pt3": -0.45, "Pt4": -0.52}, "mean_basin_volumes_Å3": {"Mg": 5.0, "V": 9.1, "Pt": 17.3}}, "structure": {"cell": {"a": 3.895, "c": 11.767}, "sites": [["Mg", "1a", 0, 0, 0], ["V", "2g", 0, 0, 0.3292], ["Pt", "1c", 0.5, 0.5, 0], ["Pt", "2e", 0, 0.5, 0.5], ["Pt", "2h", 0.5, 0.5, 0.3354], ["Pt", "4i", 0, 0.5, 0.1718]], "relaxed_in": "r²SCAN", "starting_structure": "a calculated one from the Alexandria database"}, "ground_state": {"method": "r²SCAN", "program": "our DFT code", "energy_above_hull_meV_per_atom": 0, "magnetic_order": "antiferromagnetic"}, "run_times": {"this_property": ["Our DFT code, r²SCAN single point with Bader charges (12 atoms, 486 k-points, spin-polarised): 58 s on 16 vCPUs (AMD EPYC)."]}}